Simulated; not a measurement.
{"formula": "Ca3In5Br12", "space_group": "P-62m", "property": "electric field gradients and quadrupole couplings", "method": {"name": "r²SCAN+rVV10", "program": "dft", "known_error": "In our tests on 74 crystals, 83 quadrupole couplings of various elements lay typically 10% from the measured ones, and within 25% four times in five, though small ones can be far off."}, "notes": ["The gradients are for atoms at rest. Vzz is the tensor's principal value of largest size. A coupling is the size of eQVzz/h, for the isotope's tabulated quadrupole moment Q (Stone, IAEA, INDC(NDS)-0833, 2021). A site's number counts its element's sites in the structure's order.", "Spin–orbit coupling is left out, which can move the gradients at and beside In. In our tests it moved some heavy elements' by next to nothing, and Bi's in Bi₂Se₃ by over half.", "At Ca, In1 and In2, a coarser mesh of k-points may change the gradient by up to a quarter, or by 0.04 × 10²¹ V/m² where it is small."], "caution": "The crystal's structure or ground state is in some doubt; see the notes after the results.", "structure": {"cell": {"a": 13.064, "c": 4.255}, "sites": [["Ca", "3f", 0.3227, 0, 0], ["In", "2d", "1/3", "2/3", 0.5], ["In", "3g", 0.7094, 0, 0.5], ["Br", "3g", 0.1732, 0, 0.5], ["Br", "3g", 0.4689, 0, 0.5], ["Br", "6j", 0.1966, 0.7437, 0]], "relaxed_in": "r²SCAN+rVV10", "starting_structure": "a calculated one from the Alexandria database"}, "values": {"sites": {"Ca": {"Vzz_1e21_V_per_m2": -0.79, "asymmetry": 0.11, "isotope": "43Ca", "quadrupole_coupling_size_MHz": 0.784, "highest_NQR_line_MHz": 0.168}, "In1": {"Vzz_1e21_V_per_m2": -1.83, "asymmetry": 0.0, "isotope": "115In", "quadrupole_coupling_size_MHz": 34.3, "highest_NQR_line_MHz": 5.71}, "In2": {"Vzz_1e21_V_per_m2": 1.78, "asymmetry": 0.51, "isotope": "115In", "quadrupole_coupling_size_MHz": 33.3, "highest_NQR_line_MHz": 5.43}, "Br1": {"Vzz_1e21_V_per_m2": -5.69, "asymmetry": 0.76, "Vzz_axis": "at right angles to c", "isotope": "79Br", "quadrupole_coupling_size_MHz": 42.5, "highest_NQR_line_MHz": 23.2}, "Br2": {"Vzz_1e21_V_per_m2": 5.95, "asymmetry": 0.78, "Vzz_axis": "at right angles to c (towards a neighbouring In)", "isotope": "79Br", "quadrupole_coupling_size_MHz": 44.4, "highest_NQR_line_MHz": 24.3}, "Br3": {"Vzz_1e21_V_per_m2": -8.46, "asymmetry": 0.72, "Vzz_axis": "at right angles to c (towards a neighbouring Ca)", "isotope": "79Br", "quadrupole_coupling_size_MHz": 63.2, "highest_NQR_line_MHz": 34.2}}}, "ground_state": {"method": "r²SCAN+rVV10", "program": "dft", "energy_above_hull_meV_per_atom": 41, "magnetic_order": "none"}, "notes_on_the_results": {"notes": ["By Löwdin's projections, Br1's p orbital along the axis of Vzz holds 1.85 electrons, and the two across it 1.80 each on average; Br2's p orbital along the axis of Vzz holds 1.77 electrons, and the two across it 1.85 each on average; Br3's p orbital along the axis of Vzz holds 1.85 electrons, and the two across it 1.75 each on average. These counts move charge from anions to cations, so they compare only between sites with like neighbours, and to about 0.03 electron. In our tests an imbalance of under 0.2 electron followed the gradient poorly.", "The remaining notes are on the crystal's structure and ground state.", "In our runs, under 1% of the halogen-rich crystals that began from a measured structure were metals without moments. So the real crystal may distort, split its valences or take moments, and have a gap, though HSE06 seldom opened one in such a metal's own structure."]}, "run_times": {"this_property": ["r²SCAN+rVV10 single point with electric field gradients, 2 runs (20 atoms): 33 s (192 k-points) and 53 s (375 k-points) on 16 vCPUs (Intel Xeon).", "r²SCAN+rVV10 single point (20 atoms, 192 k-points): 60 s on 16 vCPUs (Intel Xeon).", "Together these used 39 vCPU-minutes."]}}